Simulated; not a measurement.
{"formula": "NaNi3O6", "space_group": "C2/m", "property": "electric field gradients and quadrupole couplings", "method": {"name": "r²SCAN+U (U = 2.4 eV on Ni)", "program": "our DFT code", "known_error": "In our tests on 74 crystals, none a known magnet or with a U, 83 quadrupole couplings lay typically 10% from the measured ones, but small ones can be far off, and in four salts with nearly degenerate d orbitals Fe's Mössbauer splittings were mostly 1.6 to 3 times too large."}, "notes": ["The gradients are for atoms at rest. Vzz is the tensor's principal value of largest size. A coupling is the size of eQVzz/h, for the isotope's tabulated quadrupole moment Q (Stone, IAEA, INDC(NDS)-0833, 2021). A site's number counts its element's sites in the structure's order.", "The gradients are those of the magnetic state, whose order, uneven filling of the orbitals or slight distortion can give a site a gradient or an asymmetry that the structure's symmetry forbids. Where it makes a site's atoms differ, the largest is given. An NQR line leaves out the hyperfine field of that order, which would split it.", "The remaining notes are on the crystal's structure and ground state.", "In our tests on oxides, the gap in r²SCAN with a U missed measured ones by 0.5 eV on average, and was about as often too wide as too narrow.", "r²SCAN+U can choose the wrong magnetic order, or give one to a crystal that really has none."], "caution": "Some of these results are doubtful; see the notes after them.", "structure": {"cell": {"a": 4.914, "b": 8.298, "c": 5.901, "beta": 107.41}, "sites": [["Na", "2a", 0, 0, 0], ["Ni", "2d", 0, 0.5, 0.5], ["Ni", "4h", 0, 0.1661, 0.5], ["O", "4i", 0.2034, 0, 0.6803], ["O", "8j", 0.2326, 0.3334, 0.6691]], "relaxed_in": "r²SCAN+U (U = 2.4 eV on Ni)", "starting_structure": "a calculated one, made by putting other elements into a structure from the Materials Project or the Crystallography Open Database and relaxing it with the learned potential PET-OMat"}, "values": {"sites": {"Na": {"Vzz_1e21_V_per_m2": -1.3, "asymmetry": 0.06, "Vzz_axis": "along c", "isotope": "23Na", "quadrupole_coupling_size_MHz": 3.28, "highest_NQR_line_MHz": 1.64}, "Ni1": {"Vzz_1e21_V_per_m2": -7.45, "asymmetry": 0.13, "isotope": "61Ni", "quadrupole_coupling_size_MHz": 29.2, "highest_NQR_line_MHz": 14.6}, "Ni2": {"Vzz_1e21_V_per_m2": -0.91, "asymmetry": 0.26, "isotope": "61Ni", "quadrupole_coupling_size_MHz": 3.57, "highest_NQR_line_MHz": 1.81}, "O1": {"Vzz_1e21_V_per_m2": -10.3, "asymmetry": 0.31, "isotope": "17O", "quadrupole_coupling_size_MHz": 6.36, "highest_NQR_line_MHz": 1.87}, "O2": {"Vzz_1e21_V_per_m2": -4.44, "asymmetry": 0.76, "isotope": "17O", "quadrupole_coupling_size_MHz": 2.75, "highest_NQR_line_MHz": 0.756}}}, "ground_state": {"method": "r²SCAN+U", "program": "our DFT code", "energy_above_hull_meV_per_atom": 21, "magnetic_order": "ferromagnetic", "kind_of_order_is_decided_in_this_method": false}, "notes_on_the_results": {"notes": ["The gradient at Ni1 and Ni2 is less sure than the known error says. In our repeats of gradients over 0.3 × 10²¹ V/m² that passed our other checks, our DFT code's and VASP's sizes differed by over a quarter at 17 of 48 sites of Ni and 12 of 44 of Ir, against 4% of all others.", "The remaining notes are on the crystal's structure and ground state.", "The magnetic order is undecided, since the lowest states are too close to rank with confidence.", "The gap depends on the order: in r²SCAN+U and on the same k-points, another state, with opposed spins and no net moment, has a gap that is 0.09 eV wider.", "The electrons with a U may settle in several states, and this is the lowest that a search found in this cell."]}, "run_times": {"this_property": ["Our DFT code, r²SCAN+U single point with electric field gradients (10 atoms, 384 k-points, spin-polarised): 34 s on 16 vCPUs (Intel Xeon)."]}}